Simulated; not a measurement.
{"formula": "BaLaON", "space_group": "Pca2_1", "property": "relaxed structure and formation energy", "method": {"name": "r²SCAN", "program": "dft", "known_error": "On compounds other than oxides and halides in our tests, it missed measured formation enthalpies by 0.06 eV per atom and volumes by 1.6% on average. Its competing phases and elements may have used one too. Put on one zero, their energies agreed within 0.13 meV per atom in nine of ten, but about one magnetic run in fifty ended in another state."}, "notes": ["The hull is built from a list of measured and predicted phases of these elements, in the same method. Most of those were relaxed by a learned potential and then loosely by DFT, which in a few left the potential's cell as it was.", "Our list of phases has no other structure of this formula, so none was compared.", "The gap in r²SCAN is typically 20 to 30% too narrow, by our tests."], "values": {"formation_energy_eV_per_atom": -2.093, "energy_above_hull_meV_per_atom": 52, "cohesive_energy_eV_per_atom": 5.49, "band_gap_eV": 1.4, "gap_is_direct": false, "least_direct_gap_eV": 1.49, "density_g_per_cm3": 5.43, "volume_Å3_per_atom": 23.4, "magnetic_order": "none", "dimensions_of_bonding": 3, "is_polar": true, "nearest_neighbours_Å": {"La–O": 2.41, "La–N": 2.42, "Ba–O": 2.62}, "neighbours": {"Ba": "4 O (3 at 2.62 to 2.70 and 1 at 3.02 Å) and 1 N at 2.67 Å [BaO₄N trigonal bipyramid]", "La": "1 O at 2.41 Å and 4 N (3 at 2.42 to 2.44 and 1 at 3.29 Å) [distorted LaON₄ trigonal bipyramid]", "O": "1 La at 2.41 Å and 4 Ba (3 at 2.62 to 2.70 and 1 at 3.02 Å)", "N": "4 La (3 at 2.42 to 2.44 and 1 at 3.29 Å) and 1 Ba at 2.67 Å"}, "shortest_distances_of_other_pairs_Å": {"La–La": 3.75, "Ba–La": 3.78, "Ba–Ba": 3.79}, "lowest_mixture_of_other_formulas": [{"formula": "BaO", "space_group": "Fm-3m", "share_of_atoms": 0.5, "formation_energy_eV_per_atom": -2.759, "structure_is_from": "the Materials Project"}, {"formula": "LaN", "space_group": "I4mm", "share_of_atoms": 0.5, "formation_energy_eV_per_atom": -1.531, "structure_is_from": "our own calculations"}], "energy_above_that_mixture_meV_per_atom": 52}, "structure": {"cell": {"a": 7.524, "b": 8.709, "c": 5.713}, "sites": [["Ba", "4a", 0.084, 0.1315, 0], ["La", "4a", 0.0858, 0.6177, -0.0078], ["O", "4a", 0.068, 0.1403, 0.5288], ["N", "4a", 0.095, 0.6073, 0.5669]], "relaxed_in": "r²SCAN", "before_relaxation": {"source": "a calculated one from the Open Quantum Materials Database", "space_group": "Pca2_1", "cell": {"a": 7.21, "b": 8.568, "c": 6.197}, "sites": [["Ba", "4a", 0.0801, 0.1345, 0], ["La", "4a", 0.084, 0.6163, 0.002], ["O", "4a", 0.0653, 0.1413, 0.5745], ["N", "4a", 0.0965, 0.605, 0.6128]]}}, "notes_on_the_results": {"notes": ["DFT reaches this structure both by itself and after a learned potential has taken the relaxation's first steps. No distortion of lower symmetry was looked for, except any that an order of spins or orbitals brings, so the crystal may be unstable against one.", "Through its 4 O and 1 N, Ba shares edges with 4 Ba and 2 La, and corners with 4 Ba (Ba–O–Ba 114 to 174°) and 4 La. Through its 1 O and 4 N, La shares edges with 2 Ba and 4 La, and corners with 4 Ba and 4 La (La–N–La 123 to 175°).", "The formation energy is relative to bcc Ba, double hcp La, O₂ molecules and N₂ molecules.", "The LaN in the mixture lies 12 meV per atom below a measured form, which is in space group Fm-3m (COD 1537959).", "No moments survive from a start with parallel spins.", "The band gap is indirect, from the zone-boundary point k = (0, 0.5, 0) to Γ. The least direct gap lies at Γ. Here k is in the reciprocal axes of the conventional cell."]}, "run_times": {"relaxation_and_ground_state": ["The learned potential PET-MAD, first guess at the structure, which DFT may not use (16 atoms): 11 s on 4 vCPUs (Intel Xeon).", "r²SCAN single point, 3 runs (16 atoms): from 30 s (24 k-points, spin-polarised) to 56 s (120 k-points) on 4 vCPUs (AMD EPYC), summing to 2.1 min.", "r²SCAN relaxation, 3 runs (16 atoms): from 29 s (16 k-points, 6 steps) to 48 s (24 k-points, 7 steps) on 4 vCPUs (AMD EPYC), summing to 1.8 min.", "r²SCAN single point with band energies (16 atoms, 24 k-points, bands at 53 k-points): 22 s on 16 vCPUs (AMD EPYC).", "r²SCAN single point with band energies (16 atoms, 24 k-points, bands at 8 k-points): 22 s on 4 vCPUs (AMD EPYC).", "Together these used 24 vCPU-minutes."]}}